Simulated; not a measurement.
{"material": "amorphous BScO₃ on GaN", "family": "amorphous insulators on GaN and silicon carbide", "design": {"channel": "GaN", "host": "B", "guest": "Sc", "share": 0.5, "nitrogen": 0}, "what": "one periodic stack of amorphous BScO₃ and GaN(0001), with two interfaces", "formula": "Ga120Sc25B25H18N120O84", "method": "Quenched from the melt with the learned potential PET-MAD, and partly relaxed in r²SCAN with the channel's inner planes held. The barriers use this stack's line-up, HSE06 edges for the channel, and dielectric-dependent PBE0 edges for the vibrating glass. The channel is two mirrored halves, whose backs are capped with hydrogen and face each other across a gap.", "check_against_measurements": {"summary": "Barriers for holes were compared with 18 photoemission values from three groups, mostly of simple oxides on GaN. A change of insulator within one group's values was 0.63 eV off, against 1.03 eV for predicting no change, but among the metal oxides alone it was hardly better than predicting no change. Barriers for electrons failed the same check (1.6 eV off, no better than no change), and oxynitrides, the interface's own dipole and the other properties are unchecked.", "properties": {"barrier for holes": {"bar": "missed, with an error in a change of 0.63 eV, where 0.5 was allowed and predicting no change gives 1.03", "least_change_taken_as_resolved": "0.65 eV"}}, "failed": {"barrier for electrons": "an error in a change of 1.63 eV, against a bar of 0.50 and 1.60 for predicting no change"}}, "known_limit": "Against 12 measured cases on GaN and SiC, ten of this method's conduction edges were within about 0.8 eV, as often high as low. MgO's was about 3 eV too low, and that of an oxide of Al and Ti 1.5 eV too high. So a change in the barrier for electrons between insulators was no better than predicting none.", "caveats": ["By our own rule, a cell is partly crystallised if its cations' strongest Bragg peak is over half a perfect crystal's. Glassy ones have 0.15 to 0.4 of it, and some lie between.", "The hybrid's gaps of these glasses can miss those of real films by about 2 eV either way. Silica's is 9.9 eV against a measured 8.9 (Afanas'ev and Stesmans, 2000), and MgO's barriers on GaN are 2.3 eV for holes and 0.1 for electrons, against a measured 1.2 and 2.8 (Supardan and colleagues, 2019)."], "quench_ps": 13.8, "partly_crystallised": false, "strongest_bragg_peak_of_the_cations": 0.22, "barriers_ev": {"electrons": 3.061, "holes": 1.276}, "r2scan_gap_at_one_k_point_ev": 2.111, "largest_force_left_ev_angstrom": 0.096, "structure_from_learned_potential": {"lattice_angstrom": [[9.567, 5.524, 0.0], [-9.567, 5.524, 0.0], [0.0, 0.0, 47.656]], "sites_fractional": [["Ga", 0.9946, 0.4937, 0.5892], ["Ga", 0.1604, 0.8262, 0.5898], ["Ga", 0.0003, 0.9986, 0.5873], ["Ga", 0.1629, 0.3251, 0.5885], ["Ga", 0.3261, 0.6571, 0.5908], ["Ga", 0.3309, 0.1609, 0.5882], ["Ga", 0.4944, 0.4945, 0.5876], ["Ga", 0.6639, 0.8307, 0.5877], ["Ga", 0.4942, 0.9948, 0.5865], ["Ga", 0.6608, 0.3265, 0.5888], ["Ga", 0.828, 0.662, 0.5867], ["Ga", 0.8288, 0.1614, 0.5891], ["N", 0.1621, 0.6612, 0.5761], ["N", 0.326, 0.9918, 0.5749], ["N", 0.1679, 0.1638, 0.5744], ["N", 0.3267, 0.4928, 0.5751], ["N", 0.4932, 0.8265, 0.576], ["N", 0.4961, 0.3285, 0.5751], ["N", 0.6615, 0.6633, 0.5746], ["N", 0.8323, 0.997, 0.5752], ["N", 0.6633, 0.1617, 0.5744], ["N", 0.8266, 0.493, 0.575], ["N", 0.9965, 0.83, 0.5751], ["N", 0.9974, 0.3278, 0.5761], ["Ga", 0.1665, 0.6662, 0.5349], ["Ga", 0.3318, 0.9987, 0.534], ["Ga", 0.1676, 0.167, 0.5338], ["Ga", 0.3323, 0.4993, 0.5343], ["Ga", 0.4985, 0.8318, 0.5344], ["Ga", 0.4998, 0.3328, 0.5342], ["Ga", 0.666, 0.6663, 0.5338], ["Ga", 0.8334, 1.0, 0.5342], ["Ga", 0.6668, 0.1666, 0.5339], ["Ga", 0.8324, 0.4985, 0.5342], ["Ga", 0.0003, 0.8332, 0.5341], ["Ga", 0.9999, 0.3328, 0.5346], ["N", 0.0, 0.5, 0.5208], ["N", 0.1667, 0.8333, 0.5208], ["N", 0.0, 0.0, 0.5208], ["N", 0.1667, 0.3333, 0.5208], ["N", 0.3333, 0.6667, 0.5208], ["N", 0.3333, 0.1667, 0.5208], ["N", 0.5, 0.5, 0.5208], ["N", 0.6667, 0.8333, 0.5208], ["N", 0.5, 0.0, 0.5208], ["N", 0.6667, 0.3333, 0.5208], ["N", 0.8333, 0.6667, 0.5208], ["N", 0.8333, 0.1667, 0.5208], ["Ga", 0.0, 0.5, 0.4798], ["Ga", 0.1667, 0.8333, 0.4798], ["Ga", 0.0, 0.0, 0.4798], ["Ga", 0.1667, 0.3333, 0.4798], ["Ga", 0.3333, 0.6667, 0.4798], ["Ga", 0.3333, 0.1667, 0.4798], ["Ga", 0.5, 0.5, 0.4798], ["Ga", 0.6667, 0.8333, 0.4798], ["Ga", 0.5, 0.0, 0.4798], ["Ga", 0.6667, 0.3333, 0.4798], ["Ga", 0.8333, 0.6667, 0.4798], ["Ga", 0.8333, 0.1667, 0.4798], ["N", 0.1667, 0.6667, 0.4663], ["N", 0.3333, 1.0, 0.4663], ["N", 0.1667, 0.1667, 0.4663], ["N", 0.3333, 0.5, 0.4663], ["N", 0.5, 0.8333, 0.4663], ["N", 0.5, 0.3333, 0.4663], ["N", 0.6667, 0.6667, 0.4663], ["N", 0.8333, 1.0, 0.4663], ["N", 0.6667, 0.1667, 0.4663], ["N", 0.8333, 0.5, 0.4663], ["N", 0.0, 0.8333, 0.4663], ["N", 1.0, 0.3333, 0.4663], ["Ga", 0.1667, 0.6667, 0.4253], ["Ga", 0.3333, 1.0, 0.4253], ["Ga", 0.1667, 0.1667, 0.4253], ["Ga", 0.3333, 0.5, 0.4253], ["Ga", 0.5, 0.8333, 0.4253], ["Ga", 0.5, 0.3333, 0.4253], ["Ga", 0.6667, 0.6667, 0.4253], ["Ga", 0.8333, 1.0, 0.4253], ["Ga", 0.6667, 0.1667, 0.4253], ["Ga", 0.8333, 0.5, 0.4253], ["Ga", 0.0, 0.8333, 0.4253], ["Ga", 1.0, 0.3333, 0.4253], ["N", 0.0, 0.5, 0.4118], ["N", 0.1667, 0.8333, 0.4118], ["N", 0.0, 0.0, 0.4118], ["N", 0.1667, 0.3333, 0.4118], ["N", 0.3333, 0.6667, 0.4118], ["N", 0.3333, 0.1667, 0.4118], ["N", 0.5, 0.5, 0.4118], ["N", 0.6667, 0.8333, 0.4118], ["N", 0.5, 0.0, 0.4118], ["N", 0.6667, 0.3333, 0.4118], ["N", 0.8333, 0.6667, 0.4118], ["N", 0.8333, 0.1667, 0.4118], ["Ga", 0.0, 0.5, 0.3708], ["Ga", 0.1667, 0.8333, 0.3708], ["Ga", 0.0, 0.0, 0.3708], ["Ga", 0.1667, 0.3333, 0.3708], ["Ga", 0.3333, 0.6667, 0.3708], ["Ga", 0.3333, 0.1667, 0.3708], ["Ga", 0.5, 0.5, 0.3708], ["Ga", 0.6667, 0.8333, 0.3708], ["Ga", 0.5, 0.0, 0.3708], ["Ga", 0.6667, 0.3333, 0.3708], ["Ga", 0.8333, 0.6667, 0.3708], ["Ga", 0.8333, 0.1667, 0.3708], ["N", 0.1667, 0.6667, 0.3573], ["N", 0.3333, 1.0, 0.3573], ["N", 0.1667, 0.1667, 0.3573], ["N", 0.3333, 0.5, 0.3573], ["N", 0.5, 0.8333, 0.3573], ["N", 0.5, 0.3333, 0.3573], ["N", 0.6667, 0.6667, 0.3573], ["N", 0.8333, 1.0, 0.3573], ["N", 0.6667, 0.1667, 0.3573], ["N", 0.8333, 0.5, 0.3573], ["N", 0.0, 0.8333, 0.3573], ["N", 1.0, 0.3333, 0.3573], ["H", 0.3333, 1.0, 0.3359], ["H", 0.1667, 0.1667, 0.3359], ["H", 0.3333, 0.5, 0.3359], ["H", 0.5, 0.8333, 0.3359], ["H", 0.6667, 0.6667, 0.3359], ["H", 0.6667, 0.1667, 0.3359], ["H", 0.8333, 0.5, 0.3359], ["H", 0.0, 0.8333, 0.3359], ["H", 1.0, 0.3333, 0.3359], ["Ga", 0.0013, 0.5068, 0.9989], ["Ga", 0.174, 0.8385, 0.0038], ["Ga", 0.9988, 0.999, 0.0014], ["Ga", 0.1757, 0.3381, 0.9989], ["Ga", 0.335, 0.6739, 0.0016], ["Ga", 0.3346, 0.1636, 0.0002], ["Ga", 0.5007, 0.5005, 0.0002], ["Ga", 0.6581, 0.8277, 0.0002], ["Ga", 0.5073, 0.0032, 0.9987], ["Ga", 0.6722, 0.333, 0.9992], ["Ga", 0.8394, 0.6695, 0.0005], ["Ga", 0.8366, 0.163, 0.0006], ["N", 0.1668, 0.6673, 0.0144], ["N", 0.3425, 0.0046, 0.0147], ["N", 0.1682, 0.1672, 0.013], ["N", 0.3368, 0.5059, 0.0137], ["N", 0.5005, 0.837, 0.0149], ["N", 0.5024, 0.3322, 0.0122], ["N", 0.6701, 0.6654, 0.0127], ["N", 0.8289, 0.9931, 0.014], ["N", 0.674, 0.1695, 0.0136], ["N", 0.8346, 0.5012, 0.0134], ["N", 0.0043, 0.8364, 0.0143], ["N", 0.0051, 0.3375, 0.0108], ["Ga", 0.1667, 0.6661, 0.0551], ["Ga", 0.3359, 0.0015, 0.055], ["Ga", 0.1673, 0.167, 0.0543], ["Ga", 0.3338, 0.5008, 0.0545], ["Ga", 0.5003, 0.8346, 0.055], ["Ga", 0.5007, 0.3329, 0.0539], ["Ga", 0.6672, 0.6666, 0.0542], ["Ga", 0.8321, 0.9987, 0.0547], ["Ga", 0.6672, 0.1667, 0.0542], ["Ga", 0.8333, 0.4998, 0.0543], ["Ga", 0.0002, 0.8337, 0.0551], ["Ga", 0.001, 0.3343, 0.0535], ["N", 0.0, 0.5, 0.0679], ["N", 0.1667, 0.8333, 0.0679], ["N", 0.0, 0.0, 0.0679], ["N", 0.1667, 0.3333, 0.0679], ["N", 0.3333, 0.6667, 0.0679], ["N", 0.3333, 0.1667, 0.0679], ["N", 0.5, 0.5, 0.0679], ["N", 0.6667, 0.8333, 0.0679], ["N", 0.5, 0.0, 0.0679], ["N", 0.6667, 0.3333, 0.0679], ["N", 0.8333, 0.6667, 0.0679], ["N", 0.8333, 0.1667, 0.0679], ["Ga", 0.0, 0.5, 0.109], ["Ga", 0.1667, 0.8333, 0.109], ["Ga", 0.0, 0.0, 0.109], ["Ga", 0.1667, 0.3333, 0.109], ["Ga", 0.3333, 0.6667, 0.109], ["Ga", 0.3333, 0.1667, 0.109], ["Ga", 0.5, 0.5, 0.109], ["Ga", 0.6667, 0.8333, 0.109], ["Ga", 0.5, 0.0, 0.109], ["Ga", 0.6667, 0.3333, 0.109], ["Ga", 0.8333, 0.6667, 0.109], ["Ga", 0.8333, 0.1667, 0.109], ["N", 0.1667, 0.6667, 0.1224], ["N", 0.3333, 1.0, 0.1224], ["N", 0.1667, 0.1667, 0.1224], ["N", 0.3333, 0.5, 0.1224], ["N", 0.5, 0.8333, 0.1224], ["N", 0.5, 0.3333, 0.1224], ["N", 0.6667, 0.6667, 0.1224], ["N", 0.8333, 1.0, 0.1224], ["N", 0.6667, 0.1667, 0.1224], ["N", 0.8333, 0.5, 0.1224], ["N", 0.0, 0.8333, 0.1224], ["N", 1.0, 0.3333, 0.1224], ["Ga", 0.1667, 0.6667, 0.1635], ["Ga", 0.3333, 1.0, 0.1635], ["Ga", 0.1667, 0.1667, 0.1635], ["Ga", 0.3333, 0.5, 0.1635], ["Ga", 0.5, 0.8333, 0.1635], ["Ga", 0.5, 0.3333, 0.1635], ["Ga", 0.6667, 0.6667, 0.1635], ["Ga", 0.8333, 1.0, 0.1635], ["Ga", 0.6667, 0.1667, 0.1635], ["Ga", 0.8333, 0.5, 0.1635], ["Ga", 0.0, 0.8333, 0.1635], ["Ga", 1.0, 0.3333, 0.1635], ["N", 0.0, 0.5, 0.1769], ["N", 0.1667, 0.8333, 0.1769], ["N", 0.0, 0.0, 0.1769], ["N", 0.1667, 0.3333, 0.1769], ["N", 0.3333, 0.6667, 0.1769], ["N", 0.3333, 0.1667, 0.1769], ["N", 0.5, 0.5, 0.1769], ["N", 0.6667, 0.8333, 0.1769], ["N", 0.5, 0.0, 0.1769], ["N", 0.6667, 0.3333, 0.1769], ["N", 0.8333, 0.6667, 0.1769], ["N", 0.8333, 0.1667, 0.1769], ["Ga", 0.0, 0.5, 0.218], ["Ga", 0.1667, 0.8333, 0.218], ["Ga", 0.0, 0.0, 0.218], ["Ga", 0.1667, 0.3333, 0.218], ["Ga", 0.3333, 0.6667, 0.218], ["Ga", 0.3333, 0.1667, 0.218], ["Ga", 0.5, 0.5, 0.218], ["Ga", 0.6667, 0.8333, 0.218], ["Ga", 0.5, 0.0, 0.218], ["Ga", 0.6667, 0.3333, 0.218], ["Ga", 0.8333, 0.6667, 0.218], ["Ga", 0.8333, 0.1667, 0.218], ["N", 0.1667, 0.6667, 0.2314], ["N", 0.3333, 1.0, 0.2314], ["N", 0.1667, 0.1667, 0.2314], ["N", 0.3333, 0.5, 0.2314], ["N", 0.5, 0.8333, 0.2314], ["N", 0.5, 0.3333, 0.2314], ["N", 0.6667, 0.6667, 0.2314], ["N", 0.8333, 1.0, 0.2314], ["N", 0.6667, 0.1667, 0.2314], ["N", 0.8333, 0.5, 0.2314], ["N", 0.0, 0.8333, 0.2314], ["N", 1.0, 0.3333, 0.2314], ["H", 0.3333, 1.0, 0.2528], ["H", 0.1667, 0.1667, 0.2528], ["H", 0.3333, 0.5, 0.2528], ["H", 0.5, 0.8333, 0.2528], ["H", 0.6667, 0.6667, 0.2528], ["H", 0.6667, 0.1667, 0.2528], ["H", 0.8333, 0.5, 0.2528], ["H", 0.0, 0.8333, 0.2528], ["H", 1.0, 0.3333, 0.2528], ["Sc", 0.3217, 0.5799, 0.8918], ["O", 0.0705, 0.2864, 0.7185], ["O", 0.8469, 0.1271, 0.9622], ["O", 0.8837, 0.6933, 0.9621], ["Sc", 0.5074, 0.1002, 0.748], ["B", 0.4892, 0.5949, 0.8545], ["B", 0.9666, 0.6475, 0.9499], ["O", 0.6613, 0.8331, 0.6268], ["O", 0.5264, 0.143, 0.7918], ["Sc", 0.1615, 0.9704, 0.6552], ["O", 0.6945, 0.1463, 0.6771], ["O", 0.8354, 0.9548, 0.7251], ["O", 0.9975, 0.7987, 0.6778], ["O", 0.1334, 0.0107, 0.7243], ["O", 0.3667, 0.6005, 0.8489], ["Sc", 0.9504, 0.8576, 0.9249], ["O", 0.3533, 0.7386, 0.726], ["B", 0.6191, 0.2811, 0.791], ["Sc", 0.8411, 0.3102, 0.654], ["B", 0.8703, 0.9259, 0.8036], ["O", 0.2049, 0.9824, 0.7832], ["O", 0.0537, 0.6879, 0.7719], ["O", 0.1747, 0.5559, 0.7796], ["O", 0.7562, 0.7687, 0.9119], ["O", 0.2625, 0.9799, 0.8409], ["O", 0.5128, 0.5835, 0.6788], ["O", 0.8806, 0.3121, 0.9177], ["O", 0.3577, 0.3529, 0.9219], ["O", 0.4928, 0.5036, 0.626], ["B", 0.6618, 0.354, 0.9364], ["O", 0.5345, 0.014, 0.9613], ["O", 0.1287, 0.5097, 0.9118], ["O", 0.8218, 0.4767, 0.6734], ["O", 0.232, 0.741, 0.8077], ["Sc", 0.3366, 0.9545, 0.8023], ["O", 0.6141, 0.272, 0.6269], ["O", 0.31, 0.6194, 0.6281], ["O", 0.1582, 0.222, 0.8375], ["O", 0.9951, 0.9386, 0.8859], ["O", 0.5828, 0.2345, 0.92], ["B", 0.6465, 0.8988, 0.8256], ["O", 0.5893, 0.6338, 0.8351], ["O", 0.3958, 0.9023, 0.7626], ["O", 0.509, 0.8645, 0.8225], ["O", 0.1041, 0.134, 0.6688], ["Sc", 0.0967, 0.3751, 0.7585], ["O", 0.693, 0.9276, 0.8528], ["O", 0.4494, 0.6552, 0.9255], ["O", 0.9431, 0.9466, 0.827], ["O", 0.4769, 0.0702, 0.8663], ["Sc", 0.0098, 0.0823, 0.7098], ["O", 0.2076, 0.8666, 0.9654], ["O", 0.1642, 0.2923, 0.6288], ["O", 0.8869, 0.7138, 0.7242], ["B", 0.3417, 0.3848, 0.9492], ["O", 0.1303, 0.8115, 0.6283], ["O", 0.0869, 0.2422, 0.7885], ["O", 0.3465, 0.7076, 0.9624], ["O", 0.3583, 0.1364, 0.6273], ["O", 0.4712, 0.4731, 0.9618], ["B", 0.4144, 0.7997, 0.7506], ["O", 0.9568, 0.4814, 0.6268], ["Sc", 0.1063, 0.0224, 0.8523], ["Sc", 0.6563, 0.6678, 0.6441], ["O", 0.805, 0.4234, 0.722], ["Sc", 0.5911, 0.5212, 0.8035], ["B", 0.7548, 0.4548, 0.6979], ["B", 0.0023, 0.4108, 0.916], ["O", 0.6867, 0.4778, 0.9271], ["B", 0.6274, 0.6064, 0.6971], ["O", 0.3339, 0.7659, 0.8936], ["O", 0.7583, 0.7077, 0.6833], ["O", 0.9032, 0.3377, 0.7566], ["B", 0.2692, 0.0576, 0.713], ["Sc", 0.5089, 0.9162, 0.8721], ["O", 0.6789, 0.3232, 0.762], ["Sc", 0.5892, 0.5814, 0.9208], ["Sc", 0.0516, 0.8637, 0.7598], ["O", 0.4961, 0.5569, 0.8815], ["O", 0.5952, 0.9094, 0.6855], ["O", 0.9123, 0.9175, 0.7771], ["Sc", 0.3712, 0.6654, 0.8051], ["O", 0.499, 0.4164, 0.7635], ["O", 0.6074, 0.6467, 0.7248], ["O", 0.6463, 0.9859, 0.9033], ["B", 0.0985, 0.1591, 0.6409], ["B", 0.4678, 0.7171, 0.9512], ["O", 0.2391, 0.4695, 0.6891], ["O", 0.2832, 0.9721, 0.9231], ["Sc", 0.7177, 0.8266, 0.7552], ["B", 0.4897, 0.148, 0.629], ["B", 0.6392, 0.0381, 0.6975], ["O", 0.8159, 0.6592, 0.6255], ["O", 0.6307, 0.0658, 0.7246], ["B", 0.1015, 0.3661, 0.694], ["O", 0.0177, 0.5689, 0.9615], ["B", 0.8884, 0.7458, 0.6969], ["B", 0.9141, 0.0652, 0.9492], ["O", 0.6501, 0.3806, 0.8096], ["O", 0.5948, 0.7684, 0.9638], ["Sc", 0.7965, 0.9378, 0.8891], ["O", 0.3097, 0.1439, 0.8754], ["O", 0.8108, 0.1497, 0.6273], ["O", 0.0451, 0.0363, 0.6253], ["O", 0.3234, 0.1243, 0.9608], ["B", 0.1248, 0.2323, 0.8129], ["O", 0.0024, 0.3397, 0.6751], ["O", 0.4933, 0.0218, 0.6267], ["O", 0.2822, 0.0192, 0.6865], ["Sc", 0.2253, 0.7508, 0.9292], ["B", 0.3954, 0.4477, 0.7675], ["Sc", 0.6403, 0.9864, 0.6473], ["O", 0.3825, 0.1403, 0.7284], ["B", 0.1425, 0.6608, 0.7857], ["Sc", 0.3856, 0.1886, 0.914], ["O", 0.7201, 0.6583, 0.7759], ["B", 0.8032, 0.3558, 0.7471], ["O", 0.2152, 0.3393, 0.9613], ["O", 0.9741, 0.9945, 0.9625], ["Sc", 0.6816, 0.123, 0.9347], ["Sc", 0.6927, 0.5315, 0.745], ["Sc", 0.3995, 0.5977, 0.7162], ["O", 0.7075, 0.326, 0.9614], ["Sc", 0.9607, 0.6435, 0.647], ["B", 0.3558, 0.0665, 0.8609], ["O", 0.6413, 0.4749, 0.7022], ["O", 0.9143, 0.0556, 0.9212], ["O", 0.3104, 0.4474, 0.7466], ["O", 0.7319, 0.9086, 0.803], ["O", 0.494, 0.7525, 0.7652], ["O", 0.3877, 0.4888, 0.7946], ["B", 0.2763, 0.991, 0.9513], ["O", 0.0226, 0.71, 0.9241], ["Sc", 0.3257, 0.4842, 0.6494]]}, "structure_after_r2scan": {"lattice_angstrom": [[9.567, 5.524, 0.0], [-9.567, 5.524, 0.0], [0.0, 0.0, 47.656]], "sites_fractional": [["Ga", 0.9976, 0.4979, 0.5895], ["Ga", 0.1637, 0.8304, 0.5899], ["Ga", 0.0032, 0.0026, 0.588], ["Ga", 0.1665, 0.3295, 0.5885], ["Ga", 0.3285, 0.6605, 0.5911], ["Ga", 0.3338, 0.1646, 0.5882], ["Ga", 0.4974, 0.4988, 0.5885], ["Ga", 0.6663, 0.8347, 0.5885], ["Ga", 0.4969, 0.998, 0.5871], ["Ga", 0.6636, 0.3302, 0.5889], ["Ga", 0.8308, 0.6657, 0.5873], ["Ga", 0.8321, 0.1661, 0.5895], ["N", 0.1647, 0.6648, 0.5761], ["N", 0.3295, 0.9957, 0.5749], ["N", 0.1704, 0.167, 0.5745], ["N", 0.3301, 0.4966, 0.5752], ["N", 0.4959, 0.83, 0.5763], ["N", 0.4987, 0.3329, 0.5752], ["N", 0.6641, 0.6671, 0.575], ["N", 0.8349, 0.0007, 0.5756], ["N", 0.6658, 0.1648, 0.5747], ["N", 0.8292, 0.4966, 0.5754], ["N", 0.9989, 0.8339, 0.5753], ["N", 0.0004, 0.3319, 0.5762], ["Ga", 0.1668, 0.6666, 0.5351], ["Ga", 0.3323, 0.999, 0.5342], ["Ga", 0.1677, 0.1672, 0.5339], ["Ga", 0.3328, 0.4997, 0.5345], ["Ga", 0.4988, 0.8323, 0.5347], ["Ga", 0.5, 0.3336, 0.5344], ["Ga", 0.6662, 0.6667, 0.5342], ["Ga", 0.8337, 0.0004, 0.5345], ["Ga", 0.667, 0.1668, 0.5342], ["Ga", 0.8326, 0.4991, 0.5344], ["Ga", 0.0004, 0.8337, 0.5344], ["Ga", 0.0002, 0.3333, 0.5348], ["N", 0.0, 0.5, 0.5208], ["N", 0.1667, 0.8333, 0.5208], ["N", 0.0, 0.0, 0.5208], ["N", 0.1667, 0.3333, 0.5208], ["N", 0.3333, 0.6667, 0.5208], ["N", 0.3333, 0.1667, 0.5208], ["N", 0.5, 0.5, 0.5208], ["N", 0.6667, 0.8333, 0.5208], ["N", 0.5, 0.0, 0.5208], ["N", 0.6667, 0.3333, 0.5208], ["N", 0.8333, 0.6667, 0.5208], ["N", 0.8333, 0.1667, 0.5208], ["Ga", 0.0, 0.5, 0.4798], ["Ga", 0.1667, 0.8333, 0.4798], ["Ga", 0.0, 0.0, 0.4798], ["Ga", 0.1667, 0.3333, 0.4798], ["Ga", 0.3333, 0.6667, 0.4798], ["Ga", 0.3333, 0.1667, 0.4798], ["Ga", 0.5, 0.5, 0.4798], ["Ga", 0.6667, 0.8333, 0.4798], ["Ga", 0.5, 0.0, 0.4798], ["Ga", 0.6667, 0.3333, 0.4798], ["Ga", 0.8333, 0.6667, 0.4798], ["Ga", 0.8333, 0.1667, 0.4798], ["N", 0.1667, 0.6667, 0.4663], ["N", 0.3333, 1.0, 0.4663], ["N", 0.1667, 0.1667, 0.4663], ["N", 0.3333, 0.5, 0.4663], ["N", 0.5, 0.8333, 0.4663], ["N", 0.5, 0.3333, 0.4663], ["N", 0.6667, 0.6667, 0.4663], ["N", 0.8333, 1.0, 0.4663], ["N", 0.6667, 0.1667, 0.4663], ["N", 0.8333, 0.5, 0.4663], ["N", 0.0, 0.8333, 0.4663], ["N", 1.0, 0.3333, 0.4663], ["Ga", 0.1667, 0.6667, 0.4253], ["Ga", 0.3333, 1.0, 0.4253], ["Ga", 0.1667, 0.1667, 0.4253], ["Ga", 0.3333, 0.5, 0.4253], ["Ga", 0.5, 0.8333, 0.4253], ["Ga", 0.5, 0.3333, 0.4253], ["Ga", 0.6667, 0.6667, 0.4253], ["Ga", 0.8333, 1.0, 0.4253], ["Ga", 0.6667, 0.1667, 0.4253], ["Ga", 0.8333, 0.5, 0.4253], ["Ga", 0.0, 0.8333, 0.4253], ["Ga", 1.0, 0.3333, 0.4253], ["N", 0.0, 0.5, 0.4118], ["N", 0.1667, 0.8333, 0.4118], ["N", 0.0, 0.0, 0.4118], ["N", 0.1667, 0.3333, 0.4118], ["N", 0.3333, 0.6667, 0.4118], ["N", 0.3333, 0.1667, 0.4118], ["N", 0.5, 0.5, 0.4118], ["N", 0.6667, 0.8333, 0.4118], ["N", 0.5, 0.0, 0.4118], ["N", 0.6667, 0.3333, 0.4118], ["N", 0.8333, 0.6667, 0.4118], ["N", 0.8333, 0.1667, 0.4118], ["Ga", 0.0, 0.5, 0.3708], ["Ga", 0.1667, 0.8333, 0.3708], ["Ga", 0.0, 0.0, 0.3708], ["Ga", 0.1667, 0.3333, 0.3708], ["Ga", 0.3333, 0.6667, 0.3708], ["Ga", 0.3333, 0.1667, 0.3708], ["Ga", 0.5, 0.5, 0.3708], ["Ga", 0.6667, 0.8333, 0.3708], ["Ga", 0.5, 0.0, 0.3708], ["Ga", 0.6667, 0.3333, 0.3708], ["Ga", 0.8333, 0.6667, 0.3708], ["Ga", 0.8333, 0.1667, 0.3708], ["N", 0.1667, 0.6667, 0.3573], ["N", 0.3333, 1.0, 0.3573], ["N", 0.1667, 0.1667, 0.3573], ["N", 0.3333, 0.5, 0.3573], ["N", 0.5, 0.8333, 0.3573], ["N", 0.5, 0.3333, 0.3573], ["N", 0.6667, 0.6667, 0.3573], ["N", 0.8333, 1.0, 0.3573], ["N", 0.6667, 0.1667, 0.3573], ["N", 0.8333, 0.5, 0.3573], ["N", 0.0, 0.8333, 0.3573], ["N", 1.0, 0.3333, 0.3573], ["H", 0.3333, 1.0, 0.3359], ["H", 0.1667, 0.1667, 0.3359], ["H", 0.3333, 0.5, 0.3359], ["H", 0.5, 0.8333, 0.3359], ["H", 0.6667, 0.6667, 0.3359], ["H", 0.6667, 0.1667, 0.3359], ["H", 0.8333, 0.5, 0.3359], ["H", 0.0, 0.8333, 0.3359], ["H", 1.0, 0.3333, 0.3359], ["Ga", 0.0002, 0.5079, 0.9987], ["Ga", 0.1728, 0.8392, 0.0034], ["Ga", 0.9963, 0.9995, 0.0001], ["Ga", 0.1733, 0.3379, 0.9989], ["Ga", 0.3337, 0.6742, 0.001], ["Ga", 0.3336, 0.1637, 0.0001], ["Ga", 0.4983, 0.5002, 0.9999], ["Ga", 0.6552, 0.8268, 0.9995], ["Ga", 0.5086, 0.0038, 0.9983], ["Ga", 0.6709, 0.3336, 0.999], ["Ga", 0.8367, 0.6687, 0.0002], ["Ga", 0.8356, 0.1659, 0.0015], ["N", 0.1662, 0.6686, 0.0141], ["N", 0.3423, 0.0048, 0.0144], ["N", 0.1661, 0.1663, 0.0127], ["N", 0.3351, 0.5061, 0.0136], ["N", 0.499, 0.8364, 0.0147], ["N", 0.501, 0.3325, 0.0122], ["N", 0.6679, 0.6653, 0.0125], ["N", 0.8273, 0.9928, 0.0137], ["N", 0.6723, 0.1705, 0.0138], ["N", 0.8338, 0.5018, 0.0135], ["N", 0.0023, 0.8371, 0.0137], ["N", 0.005, 0.34, 0.0114], ["Ga", 0.1667, 0.6662, 0.0548], ["Ga", 0.3361, 0.0014, 0.0548], ["Ga", 0.1667, 0.1665, 0.0541], ["Ga", 0.3336, 0.501, 0.0543], ["Ga", 0.5001, 0.8345, 0.0548], ["Ga", 0.5006, 0.3331, 0.0538], ["Ga", 0.6669, 0.6667, 0.054], ["Ga", 0.8319, 0.9983, 0.0545], ["Ga", 0.6666, 0.1668, 0.0543], ["Ga", 0.8332, 0.4998, 0.0542], ["Ga", 0.9998, 0.834, 0.0547], ["Ga", 0.0013, 0.3351, 0.0536], ["N", 0.0, 0.5, 0.0679], ["N", 0.1667, 0.8333, 0.0679], ["N", 0.0, 0.0, 0.0679], ["N", 0.1667, 0.3333, 0.0679], ["N", 0.3333, 0.6667, 0.0679], ["N", 0.3333, 0.1667, 0.0679], ["N", 0.5, 0.5, 0.0679], ["N", 0.6667, 0.8333, 0.0679], ["N", 0.5, 0.0, 0.0679], ["N", 0.6667, 0.3333, 0.0679], ["N", 0.8333, 0.6667, 0.0679], ["N", 0.8333, 0.1667, 0.0679], ["Ga", 0.0, 0.5, 0.109], ["Ga", 0.1667, 0.8333, 0.109], ["Ga", 0.0, 0.0, 0.109], ["Ga", 0.1667, 0.3333, 0.109], ["Ga", 0.3333, 0.6667, 0.109], ["Ga", 0.3333, 0.1667, 0.109], ["Ga", 0.5, 0.5, 0.109], ["Ga", 0.6667, 0.8333, 0.109], ["Ga", 0.5, 0.0, 0.109], ["Ga", 0.6667, 0.3333, 0.109], ["Ga", 0.8333, 0.6667, 0.109], ["Ga", 0.8333, 0.1667, 0.109], ["N", 0.1667, 0.6667, 0.1224], ["N", 0.3333, 1.0, 0.1224], ["N", 0.1667, 0.1667, 0.1224], ["N", 0.3333, 0.5, 0.1224], ["N", 0.5, 0.8333, 0.1224], ["N", 0.5, 0.3333, 0.1224], ["N", 0.6667, 0.6667, 0.1224], ["N", 0.8333, 1.0, 0.1224], ["N", 0.6667, 0.1667, 0.1224], ["N", 0.8333, 0.5, 0.1224], ["N", 0.0, 0.8333, 0.1224], ["N", 1.0, 0.3333, 0.1224], ["Ga", 0.1667, 0.6667, 0.1635], ["Ga", 0.3333, 1.0, 0.1635], ["Ga", 0.1667, 0.1667, 0.1635], ["Ga", 0.3333, 0.5, 0.1635], ["Ga", 0.5, 0.8333, 0.1635], ["Ga", 0.5, 0.3333, 0.1635], ["Ga", 0.6667, 0.6667, 0.1635], ["Ga", 0.8333, 1.0, 0.1635], ["Ga", 0.6667, 0.1667, 0.1635], ["Ga", 0.8333, 0.5, 0.1635], ["Ga", 0.0, 0.8333, 0.1635], ["Ga", 1.0, 0.3333, 0.1635], ["N", 0.0, 0.5, 0.1769], ["N", 0.1667, 0.8333, 0.1769], ["N", 0.0, 0.0, 0.1769], ["N", 0.1667, 0.3333, 0.1769], ["N", 0.3333, 0.6667, 0.1769], ["N", 0.3333, 0.1667, 0.1769], ["N", 0.5, 0.5, 0.1769], ["N", 0.6667, 0.8333, 0.1769], ["N", 0.5, 0.0, 0.1769], ["N", 0.6667, 0.3333, 0.1769], ["N", 0.8333, 0.6667, 0.1769], ["N", 0.8333, 0.1667, 0.1769], ["Ga", 0.0, 0.5, 0.218], ["Ga", 0.1667, 0.8333, 0.218], ["Ga", 0.0, 0.0, 0.218], ["Ga", 0.1667, 0.3333, 0.218], ["Ga", 0.3333, 0.6667, 0.218], ["Ga", 0.3333, 0.1667, 0.218], ["Ga", 0.5, 0.5, 0.218], ["Ga", 0.6667, 0.8333, 0.218], ["Ga", 0.5, 0.0, 0.218], ["Ga", 0.6667, 0.3333, 0.218], ["Ga", 0.8333, 0.6667, 0.218], ["Ga", 0.8333, 0.1667, 0.218], ["N", 0.1667, 0.6667, 0.2314], ["N", 0.3333, 1.0, 0.2314], ["N", 0.1667, 0.1667, 0.2314], ["N", 0.3333, 0.5, 0.2314], ["N", 0.5, 0.8333, 0.2314], ["N", 0.5, 0.3333, 0.2314], ["N", 0.6667, 0.6667, 0.2314], ["N", 0.8333, 1.0, 0.2314], ["N", 0.6667, 0.1667, 0.2314], ["N", 0.8333, 0.5, 0.2314], ["N", 0.0, 0.8333, 0.2314], ["N", 1.0, 0.3333, 0.2314], ["H", 0.3333, 1.0, 0.2528], ["H", 0.1667, 0.1667, 0.2528], ["H", 0.3333, 0.5, 0.2528], ["H", 0.5, 0.8333, 0.2528], ["H", 0.6667, 0.6667, 0.2528], ["H", 0.6667, 0.1667, 0.2528], ["H", 0.8333, 0.5, 0.2528], ["H", 0.0, 0.8333, 0.2528], ["H", 1.0, 0.3333, 0.2528], ["Sc", 0.3183, 0.5856, 0.8902], ["O", 0.0953, 0.3169, 0.7215], ["O", 0.8516, 0.1398, 0.9638], ["O", 0.8711, 0.685, 0.9615], ["Sc", 0.5198, 0.1265, 0.749], ["B", 0.5147, 0.6258, 0.856], ["B", 0.9595, 0.6451, 0.9495], ["O", 0.6661, 0.842, 0.6276], ["O", 0.5496, 0.1786, 0.7926], ["Sc", 0.1756, 0.984, 0.6553], ["O", 0.7092, 0.1663, 0.6776], ["O", 0.8589, 0.9838, 0.7241], ["O", 0.0157, 0.8149, 0.678], ["O", 0.1579, 0.0418, 0.7231], ["O", 0.4186, 0.6739, 0.8509], ["Sc", 0.9325, 0.8466, 0.9241], ["O", 0.3766, 0.7694, 0.7248], ["B", 0.6459, 0.3153, 0.7911], ["Sc", 0.8622, 0.3249, 0.6554], ["B", 0.9023, 0.9804, 0.8022], ["O", 0.2523, 0.0241, 0.779], ["O", 0.0741, 0.7257, 0.7743], ["O", 0.2036, 0.6006, 0.7785], ["O", 0.7427, 0.7529, 0.9093], ["O", 0.234, 0.0093, 0.837], ["O", 0.5309, 0.5963, 0.6804], ["O", 0.8745, 0.3038, 0.9157], ["O", 0.3528, 0.3497, 0.9221], ["O", 0.4992, 0.515, 0.6269], ["B", 0.6567, 0.3407, 0.9359], ["O", 0.5416, 0.0096, 0.9612], ["O", 0.1228, 0.5013, 0.9101], ["O", 0.8391, 0.4899, 0.6742], ["O", 0.2551, 0.7755, 0.8095], ["Sc", 0.3628, 0.9915, 0.8046], ["O", 0.6175, 0.2803, 0.6269], ["O", 0.314, 0.6249, 0.6285], ["O", 0.1642, 0.2792, 0.8473], ["O", 0.9846, 0.9566, 0.8882], ["O", 0.5844, 0.2169, 0.9201], ["B", 0.6713, 0.9397, 0.8224], ["O", 0.6271, 0.6628, 0.8402], ["O", 0.4204, 0.9268, 0.7635], ["O", 0.5349, 0.9037, 0.8174], ["O", 0.1234, 0.1507, 0.6686], ["Sc", 0.1237, 0.4103, 0.7613], ["O", 0.7063, 0.9539, 0.85], ["O", 0.443, 0.6529, 0.9246], ["O", 0.9721, 0.0173, 0.8264], ["O", 0.4453, 0.0429, 0.855], ["Sc", 0.0336, 0.1142, 0.7096], ["O", 0.2001, 0.8674, 0.9651], ["O", 0.1741, 0.3029, 0.6284], ["O", 0.9106, 0.7459, 0.7251], ["B", 0.3358, 0.3826, 0.9491], ["O", 0.1384, 0.8217, 0.6282], ["O", 0.1139, 0.3006, 0.7965], ["O", 0.3424, 0.7065, 0.9618], ["O", 0.3626, 0.142, 0.6271], ["O", 0.4652, 0.4727, 0.9618], ["B", 0.4404, 0.8313, 0.7491], ["O", 0.9669, 0.4925, 0.6272], ["Sc", 0.1077, 0.0668, 0.8565], ["Sc", 0.6651, 0.6778, 0.6453], ["O", 0.8399, 0.4511, 0.7229], ["Sc", 0.629, 0.5623, 0.8059], ["B", 0.7789, 0.4746, 0.6995], ["B", 0.9966, 0.4015, 0.9138], ["O", 0.6634, 0.4556, 0.925], ["B", 0.6489, 0.6242, 0.6984], ["O", 0.3182, 0.7636, 0.8931], ["O", 0.7773, 0.7244, 0.6837], ["O", 0.9287, 0.3692, 0.7597], ["B", 0.2929, 0.0864, 0.7115], ["Sc", 0.4921, 0.8989, 0.8659], ["O", 0.7033, 0.3533, 0.762], ["Sc", 0.5736, 0.5665, 0.9192], ["Sc", 0.0845, 0.9036, 0.7597], ["O", 0.4805, 0.5448, 0.8799], ["O", 0.6151, 0.9314, 0.6871], ["O", 0.9473, 0.9621, 0.7768], ["Sc", 0.3996, 0.7092, 0.8014], ["O", 0.5297, 0.4538, 0.7667], ["O", 0.6323, 0.6708, 0.7257], ["O", 0.6152, 0.9627, 0.8994], ["B", 0.1098, 0.1706, 0.6408], ["B", 0.4636, 0.716, 0.9503], ["O", 0.2592, 0.497, 0.6911], ["O", 0.2844, 0.974, 0.923], ["Sc", 0.7465, 0.86, 0.7545], ["B", 0.4953, 0.1557, 0.6291], ["B", 0.6554, 0.0609, 0.6986], ["O", 0.8226, 0.6677, 0.626], ["O", 0.6443, 0.0908, 0.7255], ["B", 0.124, 0.391, 0.6964], ["O", 0.0156, 0.5712, 0.9612], ["B", 0.9086, 0.7684, 0.6974], ["B", 0.8956, 0.0602, 0.9498], ["O", 0.6847, 0.4183, 0.8094], ["O", 0.5909, 0.7677, 0.9629], ["Sc", 0.775, 0.9256, 0.8875], ["O", 0.3159, 0.1456, 0.8767], ["O", 0.8217, 0.1628, 0.6279], ["O", 0.0502, 0.0454, 0.6259], ["O", 0.324, 0.1253, 0.9609], ["B", 0.1372, 0.2874, 0.8218], ["O", 0.0241, 0.3496, 0.6766], ["O", 0.5008, 0.0299, 0.6271], ["O", 0.3024, 0.0389, 0.6857], ["Sc", 0.2188, 0.7505, 0.9287], ["B", 0.4272, 0.4865, 0.7705], ["Sc", 0.6519, 0.0009, 0.6484], ["O", 0.4081, 0.1734, 0.7261], ["B", 0.1666, 0.7004, 0.7869], ["Sc", 0.3928, 0.191, 0.915], ["O", 0.7515, 0.6972, 0.7771], ["B", 0.8295, 0.3844, 0.7484], ["O", 0.2095, 0.3367, 0.9613], ["O", 0.9645, 0.9931, 0.9606], ["Sc", 0.6819, 0.1012, 0.932], ["Sc", 0.7233, 0.5653, 0.7469], ["Sc", 0.4262, 0.6271, 0.7177], ["O", 0.7058, 0.3285, 0.9616], ["Sc", 0.9714, 0.6562, 0.6475], ["B", 0.3365, 0.0657, 0.8571], ["O", 0.6678, 0.4969, 0.7046], ["O", 0.8538, 0.0356, 0.923], ["O", 0.3383, 0.4813, 0.7499], ["O", 0.7608, 0.9542, 0.8003], ["O", 0.5218, 0.7808, 0.7625], ["O", 0.4252, 0.5362, 0.7974], ["B", 0.273, 0.9915, 0.951], ["O", 0.0138, 0.7086, 0.9236], ["Sc", 0.3318, 0.4936, 0.6505]]}, "definitions": "The barrier for holes is the channel's valence edge less the insulator's, and that for electrons is the insulator's conduction edge less the channel's. By our own rule, the glass's valence edge passes over one filled level for every 20 anions, which in oxides usually puts it 0.2 to 0.7 eV under the highest, and with nitrogen can put it further. Its conduction edge passes over up to as many empty levels that are spread over fewer than ten atoms.", "run_times": ["r²SCAN and HSE06 on the channel's crystal (4 atoms): 11 s on 16 vCPUs (Intel Xeon).", "melt, quench and vibrations of the glass with PET-MAD, 6 runs (120 atoms): 2,685 to 4,186 s each on 4 vCPUs (AMD EPYC).", "r²SCAN relaxation of the glass in the DFT code, 6 runs (120 atoms): 204 to 570 s each on 16 vCPUs (AMD EPYC, Intel Xeon).", "levels of the glass in the DFT code, once with HSE06 and twice with dielectric-dependent PBE0, 6 runs (120 atoms): 371 to 1,030 s each on 16 vCPUs (AMD EPYC, Intel Xeon).", "melt and quench of the insulator on the channel with PET-MAD, 10 runs (302 atoms): 877 to 1,706 s each on 16 vCPUs (AMD EPYC, Intel Xeon).", "r²SCAN relaxation of the stack in the DFT code, 10 runs (392 atoms): 403 to 826 s each on 16 vCPUs (AMD EPYC, Intel Xeon)."]}